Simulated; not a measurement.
{"formula": "Sc6GaP2S3", "space_group": "C2/m", "property": "plasma frequency and Fermi velocity", "method": {"name": "r²SCAN", "program": "The DFT code and BoltzTraP2 26.3.1", "known_error": "In our tests on 28 metals, its plasma frequencies missed the measured ones by 13% in the median and were mostly too high, most of all in the magnets Fe and FeSn, at 1.7 and 2.6 times the measured."}, "notes": ["BoltzTraP2 interpolated the bands from 770 irreducible k-points. The sums over the Fermi surface are at 300 K, without spin–orbit coupling. The plasma frequency is Drude's, unscreened. All electrons are taken to have one mean free path λ, which isn't calculated. Correlations that make electrons heavier are left out."], "structure": {"cell": {"a": 16.427, "b": 3.695, "c": 7.602, "beta": 103.89}, "sites": [["Sc", "4i", 0.1671, 0, 0.0884], ["Sc", "4i", 0.1706, 0, 0.5772], ["Sc", "4i", 0.4995, 0, 0.743], ["Ga", "2a", 0, 0, 0], ["P", "4i", 0.3336, 0, 0.6665], ["S", "2c", 0, 0, 0.5], ["S", "4i", 0.3318, 0, 0.169]], "relaxed_in": "r²SCAN", "starting_structure": "a calculated one from the Alexandria database"}, "values": {"plasma_frequency_eV": 3.29, "rms_fermi_velocity_1e5_m_per_s": 5.28, "resistivity_times_mean_free_path_1e-16_ohm_m2": 24.9, "lowest_plasma_frequency_eV": 3.04, "highest_plasma_frequency_eV": 3.47, "resistivity_times_mean_free_path_along_best_axis_1e-16_ohm_m2": 22.2, "resistivity_times_mean_free_path_along_worst_axis_1e-16_ohm_m2": 29.9}, "ground_state": {"method": "r²SCAN", "program": "dft", "energy_above_hull_meV_per_atom": 45, "magnetic_order": "none"}, "notes_on_the_results": {"notes": ["The plasma frequency is 3.47 eV at 31° from the normal to the ab plane, 3.36 along b and 3.04 at 9° from [10−1], with a root mean square of 3.29. On their own k-mesh, these sums have 0.28 states per eV and atom at the Fermi level.", "The resistivity times λ is 22.2 × 10⁻¹⁶ Ω m² at 13° from the normal to the ab plane, 23.8 along b and 29.9 at 13° from a, with a harmonic mean of 24.9."]}, "run_times": {"this_property": ["r²SCAN single point with band energies, 5 runs (12 atoms, 225 k-points): from 12 s (bands at 112 k-points) to 30 s (bands at 770 k-points) on 16 vCPUs (AMD EPYC), summing to 1.8 min.", "BoltzTraP2, band interpolation and Boltzmann transport, 3 runs (12 atoms, 5 bands): from 2 s (112 irreducible k-points) to 5 s (770 irreducible k-points) on 4 vCPUs (AMD EPYC), summing to 10 s.", "Together these used 29 vCPU-minutes."]}}